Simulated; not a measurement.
{"formula": "LaSb3O9", "space_group": "Cmcm", "property": "band gap under pressure", "method": {"name": "r²SCAN, from cells of slightly less and more volume with the shape and atoms relaxed, at 0 K", "program": "dft", "known_error": "In our tests of r²SCAN on nine mostly stiff crystals without moments, the gap's dE/d ln V was on average 1.0 eV from the measured one and its dE/dP 7 meV per GPa, though a soft crystal's error per GPa can be many times that."}, "notes": ["The slopes leave out spin–orbit coupling, which can change them.", "The remaining notes are on the crystal's structure and ground state.", "The gap in r²SCAN is typically 20 to 30% too narrow, by our tests."], "structure": {"cell": {"a": 6.556, "b": 8.894, "c": 11.816}, "sites": [["La", "4c", 0, 0.2552, 0.25], ["Sb", "4a", 0, 0, 0], ["Sb", "8f", 0, 0.3783, 0.5917], ["O", "4c", 0, 0.5607, 0.25], ["O", "8f", 0, 0.1638, 0.6151], ["O", "8f", 0, 0.3961, 0.074], ["O", "16h", 0.196, 0.112, 0.0984]], "relaxed_in": "r²SCAN", "starting_structure": "a measured one from the Crystallography Open Database"}, "values": {"gap_slope_with_pressure_meV_per_GPa": 59.9, "gap_slope_with_log_volume_eV": -8.99, "least_direct_gap_slope_with_log_volume_eV": -8.99, "hydrostatic_bulk_modulus_GPa": 150}, "ground_state": {"method": "r²SCAN", "program": "dft", "energy_above_hull_meV_per_atom": 0, "band_gap_eV": 2.45, "band_gap_with_spin_orbit_eV": 2.46, "magnetic_order": "none"}, "notes_on_the_results": {"notes": ["With 2% less and more volume (steps of 0.02 in ln V), and the shape and atoms relaxed, the pressure changes by +3.13 and −2.87 GPa, which is a bulk modulus of 150 GPa. Each 1% of volume changes a by 0.35%, b by 0.36% and c by 0.29%.", "The r²SCAN gap changes by +181 meV when squeezed and by −179 meV when stretched, so dE/d ln V is −8.99 eV and dE/dP is 59.9 meV per GPa.", "The gap stays direct, so the least direct gap has nearly the same slope.", "The remaining notes are on the crystal's structure and ground state.", "The crystal's relaxation began in space group P2_1/m with 26 atoms in the primitive cell, and ended within 0.03 Å of the higher symmetry of space group Cmcm."]}, "run_times": {"this_property": ["r²SCAN relaxation in a fixed cell, 7 runs (26 atoms, 120 k-points): from 18 s (1 step) to 41 s (5 steps) on 16 vCPUs (AMD EPYC), summing to 3.9 min.", "r²SCAN single point with band energies, 3 runs (26 atoms, bands at 42 k-points): from 10 s (24 k-points) to 11 s (30 k-points) on 16 vCPUs (AMD EPYC), summing to 31 s.", "Together these used 71 vCPU-minutes."]}}